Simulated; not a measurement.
{"formula": "TaMnRu2", "space_group": "P4/mmm", "property": "electric field gradients and quadrupole couplings", "method": {"name": "r²SCAN", "program": "dft", "known_error": "In our tests on 74 crystals, none a known magnet or with a U, 83 quadrupole couplings lay typically 10% from the measured ones, but small ones can be far off, and in four salts with nearly degenerate d orbitals Fe's Mössbauer splittings were mostly 1.6 to 3 times too large."}, "notes": ["The gradients are for atoms at rest. Vzz is the tensor's principal value of largest size. A coupling is the size of eQVzz/h, for the isotope's tabulated quadrupole moment Q (Stone, IAEA, INDC(NDS)-0833, 2021).", "Spin–orbit coupling is left out, which can move the gradients at and beside Ta. In our tests it moved some heavy elements' by next to nothing, and Bi's in Bi₂Se₃ by over half.", "The gradients are those of the magnetic state, whose order, uneven filling of the orbitals or slight distortion can give a site a gradient or an asymmetry that the structure's symmetry forbids. Where it makes a site's atoms differ, the largest is given. An NQR line leaves out the hyperfine field of that order, which would split it.", "The remaining notes are on the crystal's structure and ground state.", "r²SCAN can give a metal moments that are too large, or that the real one lacks, and can choose the wrong order."], "caution": "Some of these results are doubtful; see the notes after them.", "structure": {"cell": {"a": 4.308, "c": 3.163}, "sites": [["Ta", "1a", 0, 0, 0], ["Mn", "1c", 0.5, 0.5, 0], ["Ru", "2e", 0, 0.5, 0.5]], "relaxed_in": "r²SCAN", "starting_structure": "a calculated one from the Open Quantum Materials Database"}, "values": {"sites": {"Ta": {"Vzz_1e21_V_per_m2": -3.78, "asymmetry": 0.0, "isotope": "181Ta", "quadrupole_coupling_size_MHz": 290, "highest_NQR_line_MHz": 62.1}, "Mn": {"Vzz_1e21_V_per_m2": -0.18, "asymmetry": 0.0, "Vzz_axis": "along c", "isotope": "55Mn", "quadrupole_coupling_size_MHz": 1.47, "highest_NQR_line_MHz": 0.44}, "Ru": {"Vzz_1e21_V_per_m2": -4.23, "asymmetry": 0.56, "isotope": "101Ru", "quadrupole_coupling_size_MHz": 47.1, "highest_NQR_line_MHz": 13.4}}}, "ground_state": {"method": "r²SCAN", "program": "dft", "energy_above_hull_meV_per_atom": 0, "magnetic_order": "ferromagnetic"}, "notes_on_the_results": {"notes": ["By Löwdin's projections, Mn's d orbitals hold 5.48 electrons, and dxy + dx²−y² − (dxz + dyz)/2 − dz² is −0.01, with z along the axis of Vzz. These counts move charge from anions to cations, so they compare only between sites with like neighbours, and to about 0.03 electron. A positive imbalance makes Vzz more positive, but uneven p orbitals, which aren't counted, often outweigh it.", "At Ta and Ru, a coarser mesh of k-points may change the gradient by up to a quarter, or by 0.04 × 10²¹ V/m² where it is small."]}, "run_times": {"this_property": ["r²SCAN single point with electric field gradients, 2 runs (4 atoms, spin-polarised): 31 s (6,656 k-points) and 68 s (16,900 k-points) on 16 vCPUs (AMD EPYC).", "r²SCAN single point (4 atoms, 3,584 k-points, spin-polarised): 75 s on 4 vCPUs (AMD EPYC).", "Together these used 31 vCPU-minutes."]}}